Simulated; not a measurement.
{"formula": "Pb2CdTeO6", "space_group": "C2/c", "property": "orbital make-up of the electronic states", "method": {"name": "r²SCAN, with Löwdin's projections of the states", "program": "our DFT code", "known_error": "In our tests on 61 crystals, our DFT code and VASP agreed within 0.05 eV on a centre and 1 point on a share nine times in ten, but another choice of orbitals often changes a share by 10 to 60% of itself, and typically moves a centre by 0.1 eV, or by 0.3 for an early metal's d and 0.7 for a metal's p."}, "notes": ["Our DFT code projects the states on free atoms' orbitals, made orthogonal by Löwdin's method, and our own script averages over energy, so counts and shares are approximate.", "A shell's centre is the mean energy of the middle 80% of its filled states, over all its element's atoms, and its marks are the means around their 10% and 90% points. Its count includes its share of the bonds, so a formally empty shell has one too.", "What a shell has below the lowest energy that is counted, as in the 2s bands of N, O and F, is left out, so its count can be short.", "In our tests against measurement (in arXiv:1505.05245 and arXiv:2007.11150), r²SCAN put the d states of Zn and Cd 1.6 to 3.2 eV too high.", "Energies are from the valence-band top, and states are counted down to −12 eV, or −17 for Pb 6s, Cd 4d and Te 5s. A shell may have gaps between its marks, so its centre is a mean and needn't be a level. Weight in a distant band can pull a mark far out, and the centre too.", "The shares of the highest filled and the lowest empty state are means over any states that are degenerate with them. Those within 0.3 eV can differ, since a flatter band nearby can outweigh that state.", "The rest of the states lies in shells that aren't named, such as most elements' outer s, or in no orbital, as between the atoms. Most metals' empty p shells aren't projected on, so their neighbours' counts and shares take in part of that weight.", "These states are calculated without spin–orbit coupling, which would split Pb 6p and Te 5p.", "The remaining notes are on the crystal's structure and ground state.", "The gap of an oxide of Zn, Cd, In or tetravalent Sn in r²SCAN is often half the real one."], "structure": {"cell": {"a": 10.112, "b": 5.728, "c": 10.21, "beta": 107.28}, "sites": [["Pb", "8f", 0.1294, 0.2304, 0.6219], ["Cd", "4e", 0, 0.2552, 0.25], ["Te", "4c", 0.25, 0.25, 0], ["O", "8f", 0.0992, 0.1992, 0.0785], ["O", "8f", 0.1553, 0.05, 0.8493], ["O", "8f", 0.1642, 0.4733, 0.3998]], "relaxed_in": "r²SCAN", "starting_structure": "a calculated one from the Open Quantum Materials Database"}, "values": {"filled_shells": {"Pb 6s": {"electrons_per_atom": 1.9, "centre_eV": -5.37, "lower_mark_eV": -7.5, "upper_mark_eV": -0.3}, "Pb 6p": {"electrons_per_atom": 1.0, "centre_eV": -3.0, "lower_mark_eV": -5.6, "upper_mark_eV": -1.2}, "Cd 4d": {"electrons_per_atom": 9.9, "centre_eV": -6.87, "lower_mark_eV": -7.4, "upper_mark_eV": -5.0}, "Te 5s": {"electrons_per_atom": 0.7, "centre_eV": -9.69, "lower_mark_eV": -10.1, "upper_mark_eV": -7.1}, "Te 5p": {"electrons_per_atom": 1.2, "centre_eV": -5.45, "lower_mark_eV": -7.2, "upper_mark_eV": -3.8}, "O 2p": {"electrons_per_atom": 5.0, "centre_eV": -2.5, "lower_mark_eV": -6.3, "upper_mark_eV": -0.6}}, "shares_within_0.3_eV_of_the_valence_band_top_percent": {"O 2p": 75, "Pb 6s": 20, "Pb 6p": 3, "Cd 4d": 1, "the rest": 2}, "shares_within_0.3_eV_of_the_conduction_band_bottom_percent": {"O 2p": 33, "Te 5s": 22, "Pb 6s": 5, "Pb 6p": 4, "Te 5p": 1, "the rest": 35}, "shares_of_the_highest_filled_state_percent": {"O 2p": 71, "Pb 6s": 24, "Pb 6p": 2, "the rest": 2}, "shares_of_the_lowest_empty_state_percent": {"O 2p": 35, "Te 5s": 22, "Pb 6s": 5, "Pb 6p": 3, "the rest": 33}}, "ground_state": {"method": "r²SCAN", "program": "our DFT code", "energy_above_hull_meV_per_atom": 5, "magnetic_order": "none"}, "run_times": {"this_property": ["Our DFT code, r²SCAN single point with density of states (20 atoms, 75 k-points, 864-point k-mesh for the density of states): 45 s on 16 vCPUs (AMD EPYC)."]}}